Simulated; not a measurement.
{"formula": "YAgSn3", "space_group": "Pbcm", "property": "plasma frequency and Fermi velocity", "method": {"name": "r²SCAN", "program": "The DFT code and BoltzTraP2 26.3.1", "known_error": "In our tests on 28 metals, its plasma frequencies missed the measured ones by 13% in the median and were mostly too high, most of all in the magnets Fe and FeSn, at 1.7 and 2.6 times the measured."}, "notes": ["BoltzTraP2 interpolated the bands from 3728 irreducible k-points. The sums over the Fermi surface are at 300 K, without spin–orbit coupling. The plasma frequency is Drude's, unscreened. All electrons are taken to have one mean free path λ, which isn't calculated. Correlations that make electrons heavier are left out.", "The remaining notes are on the crystal's structure and ground state.", "r²SCAN puts grey tin, the reference for Sn, about 0.1 eV per atom too far below white tin, the metal (against the real difference in Mehl et al., arXiv:2010.07168). So a metal's formation energy can be about 0.1 eV too high for each Sn atom, as our fit to measured intermetallics also finds, with a wide scatter. That changes its energy above the hull only where elemental Sn is a competing phase."], "values": {"plasma_frequency_eV": 3.94, "rms_fermi_velocity_1e5_m_per_s": 5.88, "resistivity_times_mean_free_path_1e-16_ohm_m2": 20.8, "lowest_plasma_frequency_eV": 3.08, "highest_plasma_frequency_eV": 4.34, "resistivity_times_mean_free_path_along_best_axis_1e-16_ohm_m2": 18.0, "resistivity_times_mean_free_path_along_worst_axis_1e-16_ohm_m2": 29.0}, "structure": {"cell": {"a": 12.9, "b": 6.195, "c": 6.14}, "sites": [["Y", "4d", 0.1913, 0.0085, 0.25], ["Ag", "4c", 0.39, 0.25, 0], ["Sn", "4c", 0.9994, 0.25, 0], ["Sn", "4d", 0.2453, 0.5125, 0.25], ["Sn", "4d", 0.4258, 0.8496, 0.25]], "relaxed_in": "r²SCAN", "starting_structure": "a calculated one from the Alexandria database"}, "ground_state": {"method": "r²SCAN", "program": "dft", "energy_above_hull_meV_per_atom": 82, "magnetic_order": "none"}, "notes_on_the_results": {"notes": ["The plasma frequency is 4.34 eV along b, 4.28 along c and 3.08 along a, with a root mean square of 3.94. On their own k-mesh, these sums have 0.42 states per eV and atom at the Fermi level.", "The resistivity times λ is 18.0 × 10⁻¹⁶ Ω m² along c, 18.6 along b and 29.0 along a, with a harmonic mean of 20.8."]}, "run_times": {"this_property": ["r²SCAN single point with band energies, 15 runs (20 atoms, 100 k-points): from 31 s (bands at 40 k-points) to 2.9 min (bands at 932 k-points) on 16 vCPUs, summing to 25 min.", "BoltzTraP2, band interpolation and Boltzmann transport, 5 runs (20 atoms): from 2 s (12 bands, 40 irreducible k-points) to 13 s (12 bands, 1,331 irreducible k-points) on 4 vCPUs (Intel Xeon), summing to 30 s.", "BoltzTraP2, band interpolation and Boltzmann transport (20 atoms, 12 bands, 3,728 irreducible k-points): 46 s on 32 vCPUs (AMD EPYC).", "Together these used 7.1 vCPU-hours."]}}